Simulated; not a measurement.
{"formula": "BaAu2AsSe4", "space_group": "I222", "property": "Mössbauer parameters", "of": {"nucleus": "197Au"}, "method": {"name": "r²SCAN+rVV10", "program": "dft", "known_error": "Those of linear gold(I) were 11 to 38% too small, and those of square-planar gold(III) up to 1.9 mm/s off, most of all where the measured one is near zero."}, "notes": ["Spin–orbit coupling is left out, which can move the gradients at and beside Au. In our tests it moved some heavy elements' by next to nothing, and Bi's in Bi₂Se₃ by over half."], "values": {"sites": {"Au": {"isomer_shift_mm_per_s": null, "quadrupole_splitting_mm_per_s": -4.03, "Vzz_1e21_V_per_m2": -38.0, "asymmetry": 0.08, "Vzz_axis": "towards a neighbouring Se"}}}, "structure": {"cell": {"a": 6.583, "b": 7.983, "c": 8.393}, "sites": [["Ba", "2a", 0, 0, 0], ["Au", "4j", 0, 0.5, 0.1759], ["As", "2c", 0, 0, 0.5], ["Se", "8k", 0.2035, 0.1861, 0.3241]], "relaxed_in": "r²SCAN+rVV10", "starting_structure": "a calculated one from the Alexandria database"}, "ground_state": {"method": "r²SCAN+rVV10", "program": "dft", "energy_above_hull_meV_per_atom": 120, "magnetic_order": "none"}, "notes_on_the_results": {"notes": ["The parameters are for atoms at rest. Velocities are for the γ ray of 77.3 keV. The splitting has the sign of eQVzz, for the ground level's tabulated quadrupole moment Q of +547 mb (Stone, IAEA, INDC(NDS)-0833, 2021).", "At Au the isomer shift comes out as +1.67 mm/s.", "By Löwdin's projections in the DFT code, Au's d orbitals hold 9.70 electrons, and dxy + dx²−y² − (dxz + dyz)/2 − dz² is +0.18, with z along the axis of Vzz. These counts move charge from anions to cations, so they compare only between sites with like neighbours, and to about 0.03 electron. A positive imbalance makes Vzz more positive, but uneven p orbitals, which aren't counted, often outweigh it.", "The isomer shift is against a source in Pt, from the density at the nucleus by a straight line that is fitted to the measured shifts of 12 sites. It misses those by nearly a fifth of their range, so the shift isn't given as a value."]}, "run_times": {"this_property": ["r²SCAN+rVV10 single point with electric field gradients (8 atoms, 2,048 k-points): 1.7 min on 4 vCPUs (Intel Xeon).", "r²SCAN+rVV10 single point with electric field gradients on a coarser k-mesh as a check (8 atoms, 864 k-points): 2.1 min on 4 vCPUs (Intel Xeon).", "r²SCAN+rVV10 single point (8 atoms, 384 k-points): 53 s on 4 vCPUs (AMD EPYC).", "Together these used 19 vCPU-minutes."]}}